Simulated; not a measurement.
{"formula": "LiFeSe4O10", "space_group": "Pnc2", "property": "infrared spectrum", "method": {"name": "r²SCAN+U (U = 2.5 eV on Fe), from the harmonic vibrations at Γ and the Born charges, with those charges from Berry phases, and with the electronic permittivity in HSE06", "program": "dft", "known_error": "In our tests of r²SCAN on 200 measured infrared and Raman lines of 41 crystals, half of the frequencies were within 1.6% and nine in ten within 7%, soft ones worst, but no intensity was compared with a measurement; none of those tests was on a magnet."}, "notes": ["In our tests HSE06's electronic permittivity was 5% below the measured one in MnO, and 7 to 25% below PBEsol+U's in four oxides.", "By symmetry, the optical modes are 22A2, seen in Raman spectra alone; and 21A1 + 25B1 + 25B2, seen in both Raman and infrared spectra.", "Only a few kinds of bond are examined in naming a mode's motion, so it may also stretch others.", "The lines are at their harmonic, transverse frequencies. Stability away from Γ wasn't calculated. Intensities are areas, averaged over directions and for a mole of the formula as it's written. A relative one has the largest as 100, and is null where symmetry forbids the line. Brackets give the direction of the field that is absorbed. Only the main shares of the kinetic energy are given.", "The remaining notes are on the crystal's structure and ground state.", "In our tests on oxides, the gap in r²SCAN with a U missed measured ones by 0.5 eV on average, and was about as often too wide as too narrow.", "r²SCAN+U can choose the wrong magnetic order, or give one to a crystal that really has none."], "structure": {"cell": {"a": 5.992, "b": 6.807, "c": 10.336}, "sites": [["Li", "2a", 0, 0, 0], ["Fe", "2b", 0.5, 0, 0.1233], ["Se", "4c", 0.2213, 0.1305, 0.7233], ["Se", "4c", 0.2767, 0.6354, 0.913], ["O", "2a", 0, 0, 0.633], ["O", "2b", 0.5, 0, 0.4944], ["O", "4c", 0.0875, 0.2017, 0.8546], ["O", "4c", 0.2213, 0.1638, 0.1287], ["O", "4c", 0.3134, 0.6506, 0.4923], ["O", "4c", 0.398, 0.6844, 0.7691]], "relaxed_in": "r²SCAN+U (U = 2.5 eV on Fe)", "starting_structure": "a calculated one from the Materials Project"}, "values": {"infrared_active_lines": 71, "strongest_line_cm-1": 702, "its_intensity_km_per_mol": 2415, "total_intensity_km_per_mol": 13376, "highest_polar_longitudinal_frequency_cm-1": 911, "lines": [{"frequency_cm-1": 55, "symmetry": "B2 (∥ b)", "relative_intensity": 0, "raman_active": true, "kinetic_energy": "Se 66%, O 31%", "motion": "shifts Se₂O₅ groups"}, {"frequency_cm-1": 61, "symmetry": "B1 (∥ a)", "relative_intensity": 0, "raman_active": true, "kinetic_energy": "O 57%, Se 32%"}, {"frequency_cm-1": 71, "symmetry": "B1 (∥ a)", "relative_intensity": 0, "raman_active": true, "kinetic_energy": "Se 68%, O 28%", "motion": "shifts Se₂O₅ groups"}, {"frequency_cm-1": 75, "symmetry": "B2 (∥ b)", "relative_intensity": 2, "raman_active": true, "kinetic_energy": "Se 69%, O 24%", "motion": "shifts Se₂O₅ groups"}, {"frequency_cm-1": 83, "symmetry": "B1 (∥ a)", "relative_intensity": 0, "raman_active": true, "kinetic_energy": "O 46%, Se 44%"}, {"frequency_cm-1": 96, "symmetry": "B1 (∥ a)", "relative_intensity": 0, "raman_active": true, "kinetic_energy": "Se 55%, O 39%"}, {"frequency_cm-1": 100, "symmetry": "B2 (∥ b)", "relative_intensity": 4, "raman_active": true, "kinetic_energy": "Se 49%, O 29%, Fe 19%"}, {"frequency_cm-1": 107, "symmetry": "A1 (∥ c)", "relative_intensity": 0, "raman_active": true, "kinetic_energy": "O 50%, Se 42%"}, {"frequency_cm-1": 111, "symmetry": "A2", "relative_intensity": null, "raman_active": true, "kinetic_energy": "Se 70%, O 28%", "motion": "shifts Se₂O₅ groups"}, {"frequency_cm-1": 115, "symmetry": "B2 (∥ b)", "relative_intensity": 0, "raman_active": true, "kinetic_energy": "O 83%"}, {"frequency_cm-1": 121, "symmetry": "A2", "relative_intensity": null, "raman_active": true, "kinetic_energy": "Se 63%, O 36%", "motion": "turns Se₂O₅ groups"}, {"frequency_cm-1": 124, "symmetry": "A1 (∥ c)", "relative_intensity": 0, "raman_active": true, "kinetic_energy": "Se 62%, O 35%", "motion": "turns Se₂O₅ groups"}, {"frequency_cm-1": 126, "symmetry": "B2 (∥ b)", "relative_intensity": 0, "raman_active": true, "kinetic_energy": "Se 51%, O 43%"}, {"frequency_cm-1": 127, "symmetry": "B1 (∥ a)", "relative_intensity": 0, "raman_active": true, "kinetic_energy": "O 53%, Se 33%"}, {"frequency_cm-1": 135, "symmetry": "A2", "relative_intensity": null, "raman_active": true, "kinetic_energy": "Se 63%, O 31%"}, {"frequency_cm-1": 146, "symmetry": "B2 (∥ b)", "relative_intensity": 0, "raman_active": true, "kinetic_energy": "Se 57%, O 35%"}, {"frequency_cm-1": 148, "symmetry": "B1 (∥ a)", "relative_intensity": 2, "raman_active": true, "kinetic_energy": "O 86%", "motion": "bends Se₂O₅ groups"}, {"frequency_cm-1": 150, "symmetry": "A1 (∥ c)", "relative_intensity": 0, "raman_active": true, "kinetic_energy": "Se 54%, O 37%"}, {"frequency_cm-1": 151, "symmetry": "B1 (∥ a)", "relative_intensity": 2, "raman_active": true, "kinetic_energy": "Se 62%, O 30%", "motion": "turns Se₂O₅ groups"}, {"frequency_cm-1": 153, "symmetry": "A2", "relative_intensity": null, "raman_active": true, "kinetic_energy": "Se 54%, O 41%"}, {"frequency_cm-1": 163, "symmetry": "B2 (∥ b)", "relative_intensity": 2, "raman_active": true, "kinetic_energy": "O 69%, Se 18%", "motion": "turns Se₂O₅ groups"}, {"frequency_cm-1": 173, "symmetry": "B1 (∥ a)", "relative_intensity": 0, "raman_active": true, "kinetic_energy": "Se 60%, O 38%"}, {"frequency_cm-1": 176, "symmetry": "A2", "relative_intensity": null, "raman_active": true, "kinetic_energy": "O 54%, Se 45%", "motion": "bends Se₂O₅ groups"}, {"frequency_cm-1": 177, "symmetry": "A1 (∥ c)", "relative_intensity": 4, "raman_active": true, "kinetic_energy": "O 71%, Se 23%", "motion": "bends Se₂O₅ groups"}, {"frequency_cm-1": 178, "symmetry": "B2 (∥ b)", "relative_intensity": 1, "raman_active": true, "kinetic_energy": "O 80%, Se 17%", "motion": "bends Se₂O₅ groups"}, {"frequency_cm-1": 181, "symmetry": "A1 (∥ c)", "relative_intensity": 1, "raman_active": true, "kinetic_energy": "Se 50%, O 44%", "motion": "bends Se₂O₅ groups"}, {"frequency_cm-1": 185, "symmetry": "A2", "relative_intensity": null, "raman_active": true, "kinetic_energy": "O 80%, Se 18%", "motion": "bends Se₂O₅ groups"}, {"frequency_cm-1": 186, "symmetry": "B1 (∥ a)", "relative_intensity": 0, "raman_active": true, "kinetic_energy": "O 86%", "motion": "turns Se₂O₅ groups"}, {"frequency_cm-1": 189, "symmetry": "A1 (∥ c)", "relative_intensity": 0, "raman_active": true, "kinetic_energy": "O 51%, Se 45%", "motion": "bends Se₂O₅ groups"}, {"frequency_cm-1": 194, "symmetry": "B2 (∥ b)", "relative_intensity": 0, "raman_active": true, "kinetic_energy": "O 46%, Se 35%"}, {"frequency_cm-1": 205, "symmetry": "A2", "relative_intensity": null, "raman_active": true, "kinetic_energy": "O 54%, Se 40%", "motion": "bends Se₂O₅ groups"}, {"frequency_cm-1": 213, "symmetry": "B2 (∥ b)", "relative_intensity": 0, "raman_active": true, "kinetic_energy": "O 62%, Se 19%, Fe 17%"}, {"frequency_cm-1": 220, "symmetry": "B1 (∥ a)", "relative_intensity": 13, "raman_active": true, "kinetic_energy": "O 45%, Fe 39%"}, {"frequency_cm-1": 222, "symmetry": "A1 (∥ c)", "relative_intensity": 4, "raman_active": true, "kinetic_energy": "O 65%, Se 22%", "motion": "bends Se₂O₅ groups"}, {"frequency_cm-1": 226, "symmetry": "B1 (∥ a)", "relative_intensity": 0, "raman_active": true, "kinetic_energy": "Fe 46%, O 19%, Li 19%"}, {"frequency_cm-1": 230, "symmetry": "B2 (∥ b)", "relative_intensity": 6, "raman_active": true, "kinetic_energy": "O 50%, Fe 30%"}, {"frequency_cm-1": 231, "symmetry": "A2", "relative_intensity": null, "raman_active": true, "kinetic_energy": "O 52%, Fe 21%, Se 19%", "motion": "bends Se₂O₅ groups"}, {"frequency_cm-1": 243, "symmetry": "A2", "relative_intensity": null, "raman_active": true, "kinetic_energy": "O 48%, Fe 33%"}, {"frequency_cm-1": 256, "symmetry": "A1 (∥ c)", "relative_intensity": 11, "raman_active": true, "kinetic_energy": "Fe 38%, Se 31%, O 22%"}, {"frequency_cm-1": 261, "symmetry": "B1 (∥ a)", "relative_intensity": 0, "raman_active": true, "kinetic_energy": "O 85%", "motion": "bends Se₂O₅ groups"}, {"frequency_cm-1": 264, "symmetry": "B2 (∥ b)", "relative_intensity": 4, "raman_active": true, "kinetic_energy": "Li 48%, O 28%, Fe 15%"}, {"frequency_cm-1": 269, "symmetry": "B1 (∥ a)", "relative_intensity": 0, "raman_active": true, "kinetic_energy": "O 45%, Li 43%"}, {"frequency_cm-1": 275, "symmetry": "B2 (∥ b)", "relative_intensity": 0, "raman_active": true, "kinetic_energy": "O 62%, Li 21%"}, {"frequency_cm-1": 283, "symmetry": "A1 (∥ c)", "relative_intensity": 17, "raman_active": true, "kinetic_energy": "Li 68%, O 21%"}, {"frequency_cm-1": 295, "symmetry": "A2", "relative_intensity": null, "raman_active": true, "kinetic_energy": "Li 51%, O 34%"}, {"frequency_cm-1": 305, "symmetry": "B2 (∥ b)", "relative_intensity": 15, "raman_active": true, "kinetic_energy": "O 60%, Fe 24%", "motion": "bends Se₂O₅ groups"}, {"frequency_cm-1": 307, "symmetry": "B1 (∥ a)", "relative_intensity": 0, "raman_active": true, "kinetic_energy": "O 64%, Fe 18%", "motion": "bends Se₂O₅ groups"}, {"frequency_cm-1": 315, "symmetry": "A1 (∥ c)", "relative_intensity": 12, "raman_active": true, "kinetic_energy": "O 68%, Se 16%", "motion": "bends Se₂O₅ groups"}, {"frequency_cm-1": 319, "symmetry": "A2", "relative_intensity": null, "raman_active": true, "kinetic_energy": "O 66%, Se 28%", "motion": "bends Se₂O₅ groups"}, {"frequency_cm-1": 329, "symmetry": "B2 (∥ b)", "relative_intensity": 1, "raman_active": true, "kinetic_energy": "Li 57%, O 30%"}, {"frequency_cm-1": 331, "symmetry": "B1 (∥ a)", "relative_intensity": 9, "raman_active": true, "kinetic_energy": "Li 77%, O 20%"}, {"frequency_cm-1": 335, "symmetry": "A2", "relative_intensity": null, "raman_active": true, "kinetic_energy": "O 47%, Se 32%, Li 18%", "motion": "bends Se₂O₅ groups"}, {"frequency_cm-1": 336, "symmetry": "A1 (∥ c)", "relative_intensity": 0, "raman_active": true, "kinetic_energy": "O 59%, Se 39%", "motion": "bends Se₂O₅ groups"}, {"frequency_cm-1": 359, "symmetry": "B2 (∥ b)", "relative_intensity": 61, "raman_active": true, "kinetic_energy": "O 78%", "motion": "bends Se₂O₅ groups"}, {"frequency_cm-1": 362, "symmetry": "A1 (∥ c)", "relative_intensity": 0, "raman_active": true, "kinetic_energy": "O 86%", "motion": "bends Se₂O₅ groups"}, {"frequency_cm-1": 363, "symmetry": "B1 (∥ a)", "relative_intensity": 13, "raman_active": true, "kinetic_energy": "O 79%", "motion": "bends Se₂O₅ groups"}, {"frequency_cm-1": 368, "symmetry": "A2", "relative_intensity": null, "raman_active": true, "kinetic_energy": "O 80%", "motion": "bends Se₂O₅ groups"}, {"frequency_cm-1": 379, "symmetry": "B1 (∥ a)", "relative_intensity": 33, "raman_active": true, "kinetic_energy": "O 79%", "motion": "bends Se₂O₅ groups"}, {"frequency_cm-1": 383, "symmetry": "B2 (∥ b)", "relative_intensity": 0, "raman_active": true, "kinetic_energy": "O 74%, Li 17%", "motion": "bends Se₂O₅ groups"}, {"frequency_cm-1": 391, "symmetry": "A2", "relative_intensity": null, "raman_active": true, "kinetic_energy": "O 74%, Se 23%", "motion": "bends Se₂O₅ groups"}, {"frequency_cm-1": 393, "symmetry": "A1 (∥ c)", "relative_intensity": 9, "raman_active": true, "kinetic_energy": "O 79%, Se 19%", "motion": "bends Se₂O₅ groups"}, {"frequency_cm-1": 411, "symmetry": "B2 (∥ b)", "relative_intensity": 2, "raman_active": true, "kinetic_energy": "O 84%", "motion": "bends Se₂O₅ groups"}, {"frequency_cm-1": 419, "symmetry": "B1 (∥ a)", "relative_intensity": 7, "raman_active": true, "kinetic_energy": "O 75%", "motion": "bends Se₂O₅ groups"}, {"frequency_cm-1": 436, "symmetry": "A1 (∥ c)", "relative_intensity": 2, "raman_active": true, "kinetic_energy": "O 87%", "motion": "bends Se₂O₅ groups"}, {"frequency_cm-1": 438, "symmetry": "B2 (∥ b)", "relative_intensity": 18, "raman_active": true, "kinetic_energy": "O 87%", "motion": "bends Se₂O₅ groups"}, {"frequency_cm-1": 441, "symmetry": "A2", "relative_intensity": null, "raman_active": true, "kinetic_energy": "O 86%", "motion": "bends Se₂O₅ groups"}, {"frequency_cm-1": 443, "symmetry": "B1 (∥ a)", "relative_intensity": 21, "raman_active": true, "kinetic_energy": "O 86%", "motion": "bends Se₂O₅ groups"}, {"frequency_cm-1": 456, "symmetry": "A1 (∥ c)", "relative_intensity": 0, "raman_active": true, "kinetic_energy": "O 91%", "motion": "bends Se₂O₅ groups"}, {"frequency_cm-1": 459, "symmetry": "A2", "relative_intensity": null, "raman_active": true, "kinetic_energy": "O 85%", "motion": "bends Se₂O₅ groups"}, {"frequency_cm-1": 485, "symmetry": "A1 (∥ c)", "relative_intensity": 8, "raman_active": true, "kinetic_energy": "O 83%, Se 17%", "motion": "stretches Se–O symmetrically"}, {"frequency_cm-1": 494, "symmetry": "A2", "relative_intensity": null, "raman_active": true, "kinetic_energy": "O 80%, Se 18%", "motion": "stretches Se–O symmetrically"}, {"frequency_cm-1": 504, "symmetry": "B2 (∥ b)", "relative_intensity": 32, "raman_active": true, "kinetic_energy": "O 89%", "motion": "stretches Se–O antisymmetrically"}, {"frequency_cm-1": 511, "symmetry": "A1 (∥ c)", "relative_intensity": 8, "raman_active": true, "kinetic_energy": "O 85%, Se 15%", "motion": "stretches Se–O symmetrically"}, {"frequency_cm-1": 521, "symmetry": "B1 (∥ a)", "relative_intensity": 4, "raman_active": true, "kinetic_energy": "O 89%", "motion": "stretches Se–O antisymmetrically"}, {"frequency_cm-1": 524, "symmetry": "A2", "relative_intensity": null, "raman_active": true, "kinetic_energy": "O 85%", "motion": "stretches Se–O symmetrically"}, {"frequency_cm-1": 544, "symmetry": "B2 (∥ b)", "relative_intensity": 2, "raman_active": true, "kinetic_energy": "O 84%", "motion": "stretches Se–O antisymmetrically"}, {"frequency_cm-1": 559, "symmetry": "B1 (∥ a)", "relative_intensity": 15, "raman_active": true, "kinetic_energy": "O 77%", "motion": "stretches Se–O antisymmetrically"}, {"frequency_cm-1": 701, "symmetry": "B2 (∥ b)", "relative_intensity": 45, "raman_active": true, "kinetic_energy": "O 80%, Se 19%", "motion": "stretches Se–O antisymmetrically"}, {"frequency_cm-1": 702, "symmetry": "A1 (∥ c)", "relative_intensity": 100, "raman_active": true, "kinetic_energy": "O 79%, Se 21%", "motion": "stretches Se–O antisymmetrically"}, {"frequency_cm-1": 703, "symmetry": "B1 (∥ a)", "relative_intensity": 2, "raman_active": true, "kinetic_energy": "O 82%, Se 18%", "motion": "stretches Se–O antisymmetrically"}, {"frequency_cm-1": 719, "symmetry": "B1 (∥ a)", "relative_intensity": 3, "raman_active": true, "kinetic_energy": "O 84%, Se 15%", "motion": "stretches Se–O antisymmetrically"}, {"frequency_cm-1": 738, "symmetry": "A1 (∥ c)", "relative_intensity": 0, "raman_active": true, "kinetic_energy": "O 83%, Se 17%", "motion": "stretches Se–O"}, {"frequency_cm-1": 745, "symmetry": "B2 (∥ b)", "relative_intensity": 0, "raman_active": true, "kinetic_energy": "O 84%, Se 15%", "motion": "stretches Se–O antisymmetrically"}, {"frequency_cm-1": 748, "symmetry": "A2", "relative_intensity": null, "raman_active": true, "kinetic_energy": "O 82%, Se 17%", "motion": "stretches Se–O antisymmetrically"}, {"frequency_cm-1": 802, "symmetry": "A2", "relative_intensity": null, "raman_active": true, "kinetic_energy": "O 89%", "motion": "stretches Se–O symmetrically"}, {"frequency_cm-1": 810, "symmetry": "B1 (∥ a)", "relative_intensity": 23, "raman_active": true, "kinetic_energy": "O 90%", "motion": "stretches Se–O"}, {"frequency_cm-1": 812, "symmetry": "B2 (∥ b)", "relative_intensity": 3, "raman_active": true, "kinetic_energy": "O 91%", "motion": "stretches Se–O"}, {"frequency_cm-1": 854, "symmetry": "A1 (∥ c)", "relative_intensity": 3, "raman_active": true, "kinetic_energy": "O 89%", "motion": "stretches Se–O symmetrically"}, {"frequency_cm-1": 855, "symmetry": "A2", "relative_intensity": null, "raman_active": true, "kinetic_energy": "O 87%", "motion": "stretches Se–O"}, {"frequency_cm-1": 861, "symmetry": "B2 (∥ b)", "relative_intensity": 7, "raman_active": true, "kinetic_energy": "O 87%", "motion": "stretches Se–O"}, {"frequency_cm-1": 863, "symmetry": "B1 (∥ a)", "relative_intensity": 2, "raman_active": true, "kinetic_energy": "O 88%", "motion": "stretches Se–O"}, {"frequency_cm-1": 876, "symmetry": "A1 (∥ c)", "relative_intensity": 15, "raman_active": true, "kinetic_energy": "O 86%", "motion": "stretches Se–O"}, {"frequency_cm-1": 906, "symmetry": "A2", "relative_intensity": null, "raman_active": true, "kinetic_energy": "O 84%, Se 16%", "motion": "stretches Se–O"}]}, "ground_state": {"method": "r²SCAN+U", "program": "dft", "energy_above_hull_meV_per_atom": 3, "magnetic_order": "antiferromagnetic"}, "notes_on_the_results": {"notes": ["The Born charges, as means over directions and each element's atoms, are 1.27 for Li, 4.37 for Fe, 3.36 for Se and −1.91 for O. A line's dipole needn't follow from the mean Born charges, since their principal values run from 1.69 to 4.68 for Se and from −4.23 to −0.67 for O."]}, "run_times": {"this_property": ["r²SCAN+U finite-difference Γ-point phonons with their ground state (64 atoms, 24 k-points, spin-polarised): 32 min on 16 vCPUs (AMD EPYC).", "r²SCAN+U single point with Berry-phase polarisation, 49 runs (64 atoms, 45 k-points, spin-polarised): 30 s to 7.5 min each on 16 vCPUs, summing to 2.3 h.", "HSE06 single point (64 atoms, 8 k-points, spin-polarised): 3.9 min on 16 vCPUs (Intel Xeon).", "HSE06 DFPT permittivity and Born charges with their ground state (64 atoms, 8 k-points, further k-points of its own for the field's response, spin-polarised): 42 min on 32 vCPUs (Intel Xeon).", "Together these used 68 vCPU-hours."]}}